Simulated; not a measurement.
{"formula": "Mg2CdTeSe2", "space_group": "Cmc2_1", "property": "orbital make-up of the electronic states", "method": {"name": "r²SCAN+rVV10, with Löwdin's projections of the states", "program": "our DFT code", "known_error": "In our tests on 61 crystals, our DFT code and VASP agreed within 0.05 eV on a centre and 1 point on a share nine times in ten, but another choice of orbitals often changes a share by 10 to 60% of itself, and typically moves a centre by 0.1 eV, or by 0.3 for an early metal's d and 0.7 for a metal's p."}, "notes": ["Our DFT code projects the states on free atoms' orbitals, made orthogonal by Löwdin's method, and our own script averages over energy, so counts and shares are approximate.", "A shell's centre is the mean energy of the middle 80% of its filled states, over all its element's atoms, and its marks are the means around their 10% and 90% points. Its count includes its share of the bonds, so a formally empty shell has one too.", "In our tests against measurement (in arXiv:1505.05245 and arXiv:2007.11150), r²SCAN put the d states of Zn and Cd 1.6 to 3.2 eV too high.", "Energies are from the valence-band top, and states are counted down to −17 eV. A shell may have gaps between its marks, so its centre is a mean and needn't be a level. Weight in a distant band can pull a mark far out, and the centre too.", "The shares of the highest filled and the lowest empty state are means over any states that are degenerate with them. Those within 0.3 eV can differ, since a flatter band nearby can outweigh that state.", "These states are calculated without spin–orbit coupling, which would split Se 4p and Te 5p.", "The remaining notes are on the crystal's structure and ground state.", "The gap in r²SCAN+rVV10 is typically 20 to 30% too narrow, by our tests.", "With spin–orbit coupling a gap in r²SCAN+rVV10 is usually too narrow, so it needn't be nearer the real one than the gap without."], "caution": "Some of these results are doubtful; see the notes after them.", "structure": {"cell": {"a": 13.077, "b": 7.498, "c": 7.064}, "sites": [["Mg", "8b", 0.1778, 0.156, 0], ["Cd", "4a", 0, 0.3163, 0.4743], ["Te", "4a", 0, 0.3206, 0.8734], ["Se", "8b", 0.1733, 0.1613, 0.3641]], "relaxed_in": "r²SCAN+rVV10", "starting_structure": "a calculated one from the Alexandria database"}, "values": {"filled_shells": {"Cd 4d": {"electrons_per_atom": 10.0, "centre_eV": -7.63, "lower_mark_eV": -7.8, "upper_mark_eV": -7.5}, "Te 5s": {"electrons_per_atom": 1.9, "centre_eV": -10.03, "lower_mark_eV": -10.2, "upper_mark_eV": -7.8}, "Te 5p": {"electrons_per_atom": 5.2, "centre_eV": -1.23, "lower_mark_eV": -3.3, "upper_mark_eV": -0.3}, "Se 4p": {"electrons_per_atom": 5.4, "centre_eV": -1.88, "lower_mark_eV": -3.3, "upper_mark_eV": -0.7}}, "shares_within_0.3_eV_of_the_valence_band_top_percent": {"Te 5p": 61, "Se 4p": 33, "Cd 4d": 2, "the rest": 4}, "shares_within_0.3_eV_of_the_conduction_band_bottom_percent": {"Te 5s": 10, "Se 4p": 5, "Te 5p": 4, "the rest": 82}, "shares_of_the_highest_filled_state_percent": {"Se 4p": 54, "Te 5p": 42, "Cd 4d": 2, "the rest": 2}, "shares_of_the_lowest_empty_state_percent": {"Te 5s": 11, "Se 4p": 2, "Te 5p": 1, "the rest": 86}}, "ground_state": {"method": "r²SCAN+rVV10", "program": "our DFT code", "energy_above_hull_meV_per_atom": 57, "magnetic_order": "none"}, "notes_on_the_results": {"notes": ["The rest of the states lies in shells that aren't named, such as most elements' outer s, or in no orbital, as between the atoms. At the conduction-band bottom it is so large that the named shells are a poor description. Most metals' empty p shells aren't projected on, so their neighbours' counts and shares take in part of that weight."]}, "run_times": {"this_property": ["Our DFT code, r²SCAN+rVV10 single point with density of states (12 atoms, 4×4×4 k-mesh, 648-point k-mesh for the density of states): 43 s on 16 vCPUs (AMD EPYC)."]}}